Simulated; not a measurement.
{"film": "TiSi2", "face": "C49-TiSi₂(021)", "precursor": "Ti(N(CH3)2)4", "co_reactants": ["SiH2I2"], "about": "A calculated cycle of thermal atomic layer deposition (ALD), in growth on one face of the film itself, so it says nothing of nucleation on another material. Its values are calculated, and use a measurement only where they say so. The precursor and the process may never have been tried, and volatility wasn't calculated. * marks an adsorbed species, (g) a gas and (s) a solid. Formulas show which atoms are joined, and no multiple bonds.", "caveat": "In rev-vdW-DF2's tests of this slab with Cl, CO and an adatom, a finer k-mesh than the energies' moved an energy of adsorption by up to 0.010 eV (0.7%), a wider cell (where the site was the same) by 0.01 eV (0.8%), and more held layers by 0.04 eV (3.3%), where the percentages are of those energies' mean size. By rev-vdW-DF2's static energies this ending would take up more Si even at the film's Si-poor limit, so a lone fragment here binds to a face that would probably be partly covered. The solid TiSi2 of a cycle's reactions is the usual form, against which this one's static energy is -0.015 eV an atom in rev-vdW-DF2. The film is taken to be this form of the crystal, though it may grow in another, or be amorphous.", "series": ["Thermal ALD on C49-TiSi₂(021) with SiH2I2, in which the metal's precursor changes", "Thermal ALD on C49-TiSi₂(021) from Ti(N(CH3)2)4, in which the co-reactant changes", "Thermal ALD from Ti(N(CH3)2)4 and SiH2I2, in which the film or its face changes"], "conditions": "Ti(N(CH3)2)4 at 10 Pa for 2 s, then SiH2I2 at 100 Pa for 10 s, each followed by 5 s in vacuum.", "method": {"slab": "The slab was cut from the crystal at rev-vdW-DF2's lattice (a = 3.537, b = 13.585, c = 3.572 Å), and is 8.6 Å thick, with its lowest 56% of atoms held and Si outermost. In rev-vdW-DF2 it had the lowest surface energy, by only 0.1%, of 34 endings of 9 low-index faces that aren't polar, each in its smallest cell, at chemical potentials midway between those of the film's equilibria with its two neighbouring solids.", "dft": "Plane-wave PAW DFT in our DFT code. Each adsorbed fragment and each step was calculated alone on a slab about 11 to 14 Å wide. Learned potentials proposed poses and paths, and rev-vdW-DF2 gave the structures and the adsorbates' harmonic vibrations. r²SCAN+rVV10, optB88-vdW and RPBE are single points on those. optB88-vdW is close kin to rev-vdW-DF2, so their agreement shows little. RPBE has no dispersion, and can leave a molecule unbound on those structures, which acts as a false barrier to its landing, so its kinetics means little for bulky precursors.", "network": "The steps were listed by rule: the loss of each ligand, the scissions of small fragments, chosen transfers of H and of ligands, and the ways to volatile products. A step outside that list may be faster. A metal complex or silane that any of our cycles doses is taken only in the pose in which it lands, even where a step makes it on the face. Some have a form that is lower by 0.2 to about 2 eV, so such a step can be far too slow. A larger ligand breaks down only by the one or two routes that a rough search with the learned potential PET-MAD found easiest, and takes H in one order. That choice matters: for one Ru precursor, adding other cycles' carbon fragments cut the growth 7 to 600 times, and the precursor's own deposition thousands of times.", "rates": "Harmonic transition-state theory, on the adsorbates' own modes less a saddle's lowest, with those under 50 cm⁻¹ raised to that, and ideal gases with their full entropy. There's no tunnelling, and equivalent paths count once. Diffusion and a molecule's landing in its adsorbed state are assumed to have no barrier. An atom joins or leaves a solid, with no barrier, as a bare adatom. On a flat face a lone one usually lies well above the solid, so the last ligand may leave more easily at a real step or island. A metal atom can also do so with one of the face's O, as at a kink, and in a further run with one halogen. Either can give etching, which may or may not be real. Where DFT's layers of a compound film's own elements, or of Al or Zn, gather into islands, atoms also pass straight between those and the solids, which can speed etching as well as growth, though a step's values are a lone adatom's. Other atoms first have to leave theirs.", "simulation": "Our own mean-field rate equations, with 15 sites a nm² and nothing fitted to measurements, ran from the clean face for up to 100 cycles. Residues can go on building up for thousands, so even a growth that isn't marked as still changing may later fall, or stop. By-products never return, one with a metal, Si or B but no C or H leaves no faster than its vapour pressure in that functional allows (where it isn't also a reactant, and the calculated solids and 100 Pa of O2 can make it up; RPBE's is often many powers of ten above the others', and can give false etching), and the face keeps its structure. In a cycle, residues stay on top and block the face, and a solid that their chemical potentials favour is only noted. The precursor was also run by itself, on the steps that all its cycles on this face share, and once more with its metal's carbides, nitrides, oxides and phosphides free to grow and one atomic layer of the film within reach. Any carbon of its own can also become graphite, with no barrier, in a third such run, and in no other. In those three its own O, and its N except on a nitride, are crowded as its other fragments are. No other solid has a surface of its own, so the model can miss the growth of an oxide that ends a real window. The cycles ended sooner only where they repeated exactly, or were very slow to integrate. Any others are marked as still changing if their deposit varied by over 5% plus 0.005 atoms a nm² in the last 30, unless they swing. A swing's mean can depend on the time steps. The metal and each calculated compound of the film's two elements can grow, with no barrier to nucleation or to mixing, though a bare metal atom reaches a compound only through its pure solid, and one atomic layer of the earlier film can react in each cycle, or in the whole of a reactant's run by itself. Many windows rest on that depth. Si or B that nothing takes up stays adsorbed, so its dose limits itself by assumption. Bare foreign adatoms that are under 1e-20 a site name no solid, unless the face also holds islands of them, or bare carbon chains. A gas whose solids weren't calculated is assumed to have another halide's vapour pressure: TiI3 takes TiBr3's and TiI4 takes TiBr4's. In rev-vdW-DF2 at 300 °C, 37 pairs of one metal's like chlorides, bromides and iodides, of which at least one was under 100 Pa, differed by a mean 0.8 powers of ten (6% of the free energy of vaporisation), and Mo's and Rh's fluorides by up to 4.", "crowding": "A fragment's binding weakens as in DFT's layers of it, or of one with the same two or more atoms other than H, and steeply beyond the densest, which a small cell can make too sharp for a large ligand. Any other, and NH3, is raised by the layer's spreading pressure times its van der Waals footprint, and if it's volatile by at most its binding. Any attraction in DFT's layers is left out, unless single atoms gather into islands. A gas with a calculated vapour pressure counts as volatile above 1e-4 Pa, a sharp switch that can itself start or stop the growth. Only this cycle's own layers lend their curves, so another cycle on this face may crowd the same fragment differently. A molecule that may lie on top of the layer takes almost no room, so one that evaporates slowly can pile up past a layer. A metal complex's saddle is raised as its reactants are, and any other by the mean of its two sides. There are no hydrogen bonds between unlike species, so NH3 and H2O are hindered too much. In 5678 of our rev-vdW-DF2 calculations of a fragment or a saddle in a layer of another, made after this rule was chosen, the mean rise was 0.52 eV, and 0.80 eV by this rule, whose mean error was 0.50 eV (77% of the rises' mean size). 40% of those layers were of O, CO, Cl or F, and 75% on pure metals. A full layer can jam, since a step's products need their whole size in it, which can give a false lack of growth. Growth can be very sensitive to those sizes: making one residue 7% smaller cut one cycle's a hundredfold, and giving fragments that differ only in H their own sizes, in place of one, moved some onsets by over 200 K, in several functionals alike. The model also assumes that H crowds only H, that bare metal atoms crowd only each other, that a co-reactant's own O, N, halogen, Si, B, Al or Zn species crowd only each other (but for O beside a halide or oxide precursor), and that all the rest crowd each other. In DFT's layers those groups do crowd each other. The assumption stands in for a real layer's defects and for reactions on top of it, so the groups' amounts can add up to more than a real face holds. One further run has a single group. Where a layer was calculated in two cells, and its lone fragment binds more strongly in the wider one than in the narrower, that gain is left out, as is any smaller repulsion."}, "checks_against_measurements": ["This model missed our pass mark against published processes (70% of each outcome right, and temperatures within 50 K, better than guessing their median and 75% in order). So did an earlier version, whose cases guided its changes. It ran at its own doses, on flat faces, and is fitted to no case, but wasn't built blind to any. Growth counted, self-limited or not, at any temperature that the paper tried, unless one foreign solid stayed favoured. The figures are rev-vdW-DF2's. Its new cases are too few for a pass. Of 6 processes that grew the metal, it grew it in 3, but all of those are just old cases with one more dose. In 6 that grew an oxide or a nitride, it grew no metal, but nothing else either. For 7 precursors, its temperatures of decomposition were a mean 219 K from the published ones (42% of the absolute temperature; +162 K with its sign), or 120 K (23%; +40 K) if their carbon can become graphite, against 85 K for guessing their median. Many of the published ones are only upper bounds, and one is disputed. On the old cases, which are no test of the changes, it grew the metal in 19 of the 24 that did (RPBE in 4, and rev-vdW-DF2 in 2 if every adsorbate crowds every other), and wrongly in 3 of the 11 that didn't. It was off by 78 K (16%; +58 K) in 18 lowest reported temperatures of growth, against 47 K for guessing, and by 267 K (50%; +255 K) in 8 of decomposition, or 126 K (24%; +37 K) with graphite, against 86 K. Temperatures outside 50 to 650 °C count as those ends, and without graphite 9 of the 15 precursors didn't decompose below 650 °C. Most of the processes that grew the metal burn the ligands of Ru, Rh or Ir, and none confirms the model's growth from a chloride, or of a silicide or an aluminide.", "The model also missed our pass mark on published processes for Co, Cu, Ni, Pt, W and four nitrides, with no silicide or aluminide among them. They were listed beforehand, but the model was then changed after runs on closely related cycles, and a few weren't calculated. In rev-vdW-DF2 it grew the metal in 13 of 15 that did (7 if every adsorbate crowds every other, and 4 in RPBE), though two of those were only a Cu precursor's own decomposition. The count stayed at 13 until more of nitrogen's steps were added, which made it 14, but that came after these results had been seen, so the gain is no test. It grew the metal in just 2 of 12 more that had been set aside as poorer tests. It grew a conducting nitride in 2 of 10 that did, and only from 450 °C. Of 28 that gave an oxide, another nitride or nothing, it wrongly grew the conductor in 11 (4 with that crowding), and nothing in 14. With O₂ or O₃ as the only co-reactant, all 12 processes of Co, Cu, Ni and W really gave oxides, but it gave the metal in 7. It was off by a mean 122 K (23% of the absolute temperature; +89 K with its sign) in 11 lowest reported temperatures of growth, most of all on the nitrides, against 79 K for guessing their median. In 11 temperatures of decomposition, many only bounds and none on Cu or Ni, it was off by 264 K (51%; +264 K), or 135 K (26%; +84 K) with graphite, against 66 K. Those figures count as 650 °C the 2 that didn't grow below that, and the 7 that didn't decompose (1 with graphite).", "Against the tabulated enthalpies of 26 whole reactions of 12 precursors (halides, carbonyls and RuO₄), for each molecule of precursor, the mean absolute error was 1.57 eV (47% of the mean size) in rev-vdW-DF2, 1.59 (47%) in r²SCAN+rVV10, 1.94 (57%) in optB88-vdW and 1.76 (52%) in RPBE. Every one was too far uphill in every method, so the methods' spread doesn't show this error. VASP repeated three of them in all but RPBE, and was a further 0.05 to 0.36 eV uphill (2% to 13% of the error). In rev-vdW-DF2, 93 differences between them of over 0.3 eV (5.1 on average) were 15% off, and 95% had the right sign. So rev-vdW-DF2 missed our pass mark (0.5 eV and 15%). For 3 that burn two precursors' ligands, the mean absolute error was 5.53 eV (8.9% of the mean size) in rev-vdW-DF2, 4.46 (7.1%) in r²SCAN+rVV10, 5.67 (9.1%) in optB88-vdW and 4.88 (7.8%) in RPBE. So rev-vdW-DF2 missed our pass mark (the same).", "Against 15 barriers of small molecules on Ru, Rh, Ir and NiAl, derived from measurements (three are those of functionals that match molecular beams, one of them RPBE), the mean absolute error was 0.41 eV (46% of the mean size) in rev-vdW-DF2, 0.50 (55%) in r²SCAN+rVV10, 0.35 (39%) in optB88-vdW and 0.16 (18%) in RPBE. On average rev-vdW-DF2 put the 7 from the gas 0.56 eV (77%) too low, the 5 splittings on the surface 0.29 eV (31%) too low and the 3 recombinations 0.28 eV (22%) too high. In rev-vdW-DF2, 29 differences between them of over 0.2 eV (0.87 on average) were 58% off, and 86% had the right sign. So rev-vdW-DF2 missed our pass mark (0.2 eV and 25%, with differences under 50% off and 85% right in sign). RPBE met it. Trends between faces are barely tested. No measured case had a halogen, a precursor or a large ligand, or was on Mo or a silicide.", "Against 9 binding energies of H, O and small molecules on Ru, Rh and Ir, derived from measurements, the mean absolute error was 0.33 eV (29% of the mean size) in rev-vdW-DF2, 0.49 (43%) in r²SCAN+rVV10, 0.33 (29%) in optB88-vdW and 0.29 (25%) in RPBE. In rev-vdW-DF2, all of them were too strong. RPBE's error is mostly that of NH₃ and two alkanes, which it binds too weakly or not at all. In rev-vdW-DF2, 7 differences between them of over 0.2 eV (0.61 on average) were 25% off, and 100% had the right sign. So rev-vdW-DF2 missed our pass mark (0.2 eV and 25%, with differences under 50% off and 85% right in sign). Trends between faces are barely tested. No measured case had a halogen, a precursor or a large ligand, or was on Mo or a compound."], "this_network": {"fragments": 77, "steps": {"with a saddle": 116, "with no saddle on their lowest proposed path": 2, "with an estimated top": 2, "dropped, since a fragment of theirs falls apart by itself": 1}, "layers": 17}, "how_steps_are_given": "Each functional's list is the reaction energy and the barrier (electronic, in eV), and log10 of the rate constant per second at 200, 300 and 400 °C. All are for the bare face, and count from reactants that lie apart, so crowding changes them. A rate is the constant times each reactant's coverage, and a landing's is for one site at its dose's pressure. The bonds and the prefactor are rev-vdW-DF2's, and the prefactor goes with the electronic barrier at 300 °C. The lists of fastest steps rank only scissions, chosen transfers and desorption, and not additions or most other reverse steps, which may be faster.", "cycle": {"simulation": "rev-vdW-DF2's at 400 °C", "outcome": "no growth of TiSi2, with solid Si3N4 favoured", "route": "A closed route for one unit of film, which doesn't run at any useful rate. It's pieced together from the commonest steps in any of that simulation's cycles, with a preference for taking up a co-reactant and for ordinary by-products.", "net": {"reaction": "Ti(N(CH3)2)4(g) + 2 SiH2I2(g) → TiSi2(s) + 4 CH3NCH2(g) + 2 H2(g) + 4 HI(g)", "electronic energy, and free energy at 200, 300 and 400 °C with each gas at 1 bar, in eV": {"rev-vdW-DF2": [7.21, 1.93, 1.0, 0.07], "r²SCAN+rVV10": [8.06, 2.77, 1.85, 0.91], "optB88-vdW": [7.78, 2.49, 1.57, 0.63], "RPBE": [6.43, 1.15, 0.22, -0.71]}, "agreement": "The functionals agree on the sign at 300 °C, where they differ by up to 1.63 eV, or 141% of its mean size.", "by_other_methods": {"about": "Enthalpy at 298 K, partly from measurement. The gases and the solid's free atoms are in each method, in Gaussians, with rev-vdW-DF2's vibrations. The atoms condense by their elements' measured enthalpies of sublimation (CRC Handbook, 2000), and a compound forms from its elements in rev-vdW-DF2. It has no spin–orbit coupling, whose lowering of a heavy atom would put deposition further downhill. No rate or simulation uses it. Against the tabulated enthalpies of 12 reductions of gaseous halides and oxides by H₂, the mean absolute error was 0.46 eV (20% of the mean size) in ωB97M-V, 0.55 (23%) in ωB97M(2) and 0.35 (15%) in CCSD(T). So ωB97M-V missed our pass mark (0.5 eV and 15%). On the 26 reactions by which the slabs' methods were checked, the mean absolute error was 0.72 eV (21% of the mean size) in ωB97M-V, 0.85 (25%) in ωB97M(2) and 0.32 (9.4%) in CCSD(T). On the 3 that burn ligands, the mean absolute error was 1.68 eV (2.7% of the mean size) in ωB97M-V, 1.68 (2.7%) in ωB97M(2) and 0.32 (2.1%) in CCSD(T) (on the 1 that gave a value). No scored case had Rh or Ir.", "enthalpy_at_25_°C_eV": {"CCSD(T)": 6.28, "ωB97M-V": 5.89, "ωB97M(2)": 6.33}}}, "doses": [{"dose": "Ti(N(CH3)2)4", "sum": "Ti(N(CH3)2)4(g) + 2 Si* → TiSi2(s) + 4 CH3NCH2(g) + 2 H2(g)", "steps": [{"step": "Ti(N(CH3)2)4(g) → Ti(N(CH3)2)4*", "rev-vdW-DF2": [-1.76, 0.0, 3.7, 3.7, 3.7], "r²SCAN+rVV10": [-2.06, 0.0, 3.7, 3.7, 3.7], "optB88-vdW": [-1.8, 0.0, 3.7, 3.7, 3.7], "RPBE": [0.77, 0.77, -16.4, -14.7, -13.4]}, {"step": "Ti(N(CH3)2)4* → Ti(N(CH3)2)3* + N(CH3)2*", "rev-vdW-DF2": [-1.18, 0.37, 9.0, 9.7, 10.2], "r²SCAN+rVV10": [-1.23, 0.41, 8.5, 9.3, 9.8], "optB88-vdW": [-1.07, 0.35, 9.2, 9.9, 10.3], "RPBE": [-1.08, 0.25, 10.2, 10.7, 11.1], "bonds_at_the_saddle": "Ti–N 3.26 Å", "log10_prefactor": 12.9}, {"step": "Ti(N(CH3)2)3* → Ti(N(CH3)2)2* + N(CH3)2*", "rev-vdW-DF2": [-0.64, 0.15, 11.2, 11.5, 11.7], "r²SCAN+rVV10": [-0.63, 0.2, 10.7, 11.1, 11.3], "optB88-vdW": [-0.58, 0.14, 11.3, 11.6, 11.8], "RPBE": [-0.59, 0.08, 11.9, 12.1, 12.2], "bonds_at_the_saddle": "Ti–N 2.74 Å", "log10_prefactor": 12.8}, {"step": "Ti(N(CH3)2)2* → Ti(N(CH3)2)* + N(CH3)2*", "rev-vdW-DF2": [-0.3, 0.35, 9.6, 10.2, 10.7], "r²SCAN+rVV10": [-0.3, 0.38, 9.3, 10.0, 10.5], "optB88-vdW": [-0.27, 0.34, 9.7, 10.3, 10.8], "RPBE": [-0.38, 0.04, 12.9, 12.9, 13.0], "bonds_at_the_saddle": "Ti–N 2.90 Å", "log10_prefactor": 13.3}, {"step": "Ti(N(CH3)2)* → Ti(CH3NCH2)* + H*", "rev-vdW-DF2": [0.18, 0.99, 3.2, 4.8, 5.9], "r²SCAN+rVV10": [0.11, 1.05, 2.6, 4.3, 5.5], "optB88-vdW": [0.24, 1.05, 2.6, 4.3, 5.5], "RPBE": [0.33, 1.19, 1.1, 3.1, 4.5], "bonds_at_the_saddle": "C–H 1.79 Å", "log10_prefactor": 13.5}, {"step": "Ti(CH3NCH2)* → Ti* + CH3NCH2*", "rev-vdW-DF2": [0.4, 1.19, -0.5, 1.7, 3.2], "r²SCAN+rVV10": [0.37, 1.26, -1.2, 1.1, 2.8], "optB88-vdW": [0.44, 1.19, -0.5, 1.7, 3.2], "RPBE": [0.78, 1.58, -4.7, -1.7, 0.3], "bonds_at_the_saddle": "Ti–N 2.53 Å", "log10_prefactor": 12.2}, {"step": "N(CH3)2* → CH3NCH2* + H*", "times": "3", "rev-vdW-DF2": [0.35, 1.37, -0.1, 2.2, 3.8], "r²SCAN+rVV10": [0.28, 1.45, -0.9, 1.5, 3.2], "optB88-vdW": [0.37, 1.43, -0.6, 1.8, 3.4], "RPBE": [0.43, 1.5, -1.4, 1.1, 2.9], "bonds_at_the_saddle": "C–H 1.55 Å", "log10_prefactor": 14.3}, {"step": "CH3NCH2* → CH3NCH2(g)", "times": "4", "rev-vdW-DF2": [1.69, 1.69, 0.9, 3.8, 5.9], "r²SCAN+rVV10": [1.88, 1.88, -1.1, 2.2, 4.5], "optB88-vdW": [1.67, 1.67, 1.1, 4.0, 6.1], "RPBE": [0.7, 0.7, 11.4, 12.5, 13.1], "log10_prefactor": 18.7}, {"step": "2 H* → H2*", "times": "2", "note": "Its top is the highest of several saddles.", "rev-vdW-DF2": [0.77, 0.95, 3.6, 5.5, 6.8], "r²SCAN+rVV10": [0.99, 1.16, 1.5, 3.7, 5.3], "optB88-vdW": [0.72, 0.92, 4.0, 5.9, 7.1], "RPBE": [0.57, 0.84, 4.9, 6.5, 7.7], "bonds_at_the_saddle": "H–H 0.77 Å", "log10_prefactor": 13.9}, {"step": "H2* → H2(g)", "times": "2", "rev-vdW-DF2": [0.05, 0.05, 11.1, 11.0, 11.0], "r²SCAN+rVV10": [0.04, 0.04, 11.2, 11.1, 11.0], "optB88-vdW": [0.06, 0.06, 11.0, 10.9, 10.9], "RPBE": [-0.01, 0.0, 11.7, 11.5, 11.4], "log10_prefactor": 11.5}, {"step": "Ti* → Ti(s)", "reaction_energy_eV": {"rev-vdW-DF2": 0.47, "r²SCAN+rVV10": 0.6, "optB88-vdW": 0.43, "RPBE": 0.49}}, {"step": "1/2 Ti(s) + Si* → 1/2 TiSi2(s)", "times": "2", "reaction_energy_eV": {"rev-vdW-DF2": -0.81, "r²SCAN+rVV10": -0.82, "optB88-vdW": -0.71, "RPBE": -0.78}}]}, {"dose": "SiH2I2", "sum": "2 SiH2I2(g) → 4 HI(g) + 2 Si*", "steps": [{"step": "SiH2I2(g) → SiH2I2*", "times": "2", "rev-vdW-DF2": [-0.49, 0.0, 4.7, 4.6, 4.4], "r²SCAN+rVV10": [-0.49, 0.0, 4.7, 4.6, 4.4], "optB88-vdW": [-0.59, 0.0, 4.7, 4.6, 4.6], "RPBE": [0.23, 0.23, -2.1, -1.5, -1.0]}, {"step": "SiH2I2* → SiHI2* + H*", "times": "2", "note": "In DFT further bonds parted beyond its top.", "rev-vdW-DF2": [-1.32, 0.16, 10.9, 11.2, 11.3], "r²SCAN+rVV10": [-1.37, 0.19, 10.5, 10.8, 11.0], "optB88-vdW": [-1.08, 0.25, 9.9, 10.3, 10.6], "RPBE": [-0.43, 0.4, 8.4, 9.0, 9.5], "bonds_at_the_saddle": "Si–H 1.57 Å", "log10_prefactor": 12.5}, {"step": "SiHI2* → SiHI* + I*", "times": "2", "rev-vdW-DF2": [-0.5, 0.09, 11.4, 11.6, 11.7], "r²SCAN+rVV10": [-0.71, 0.06, 11.8, 11.9, 11.9], "optB88-vdW": [-0.54, 0.02, 12.2, 12.2, 12.3], "RPBE": [-0.98, 0.02, 12.2, 12.2, 12.2], "bonds_at_the_saddle": "Si–I 3.54 Å", "log10_prefactor": 12.4}, {"step": "SiHI* → SiI* + H*", "times": "2", "rev-vdW-DF2": [-0.48, 0.24, 11.2, 11.5, 11.8], "r²SCAN+rVV10": [-0.5, 0.36, 9.9, 10.5, 10.9], "optB88-vdW": [-0.37, 0.36, 9.9, 10.5, 10.9], "RPBE": [-0.46, 0.29, 10.7, 11.2, 11.5], "bonds_at_the_saddle": "Si–H 2.15 Å", "log10_prefactor": 13.7}, {"step": "SiI* → Si* + I*", "times": "2", "rev-vdW-DF2": [-0.3, 0.41, 8.1, 8.8, 9.4], "r²SCAN+rVV10": [-0.35, 0.48, 7.4, 8.2, 8.9], "optB88-vdW": [-0.33, 0.43, 7.8, 8.6, 9.2], "RPBE": [-0.04, 0.48, 7.3, 8.2, 8.8], "bonds_at_the_saddle": "Si–I 3.19 Å", "log10_prefactor": 12.4}, {"step": "H* + I* → HI*", "times": "4", "rev-vdW-DF2": [1.84, 1.86, -5.7, -2.2, 0.2], "r²SCAN+rVV10": [2.05, 2.08, -8.0, -4.1, -1.4], "optB88-vdW": [1.78, 1.8, -5.0, -1.7, 0.7], "RPBE": [1.52, 1.54, -2.2, 0.7, 2.7], "bonds_at_the_saddle": "I–H 1.65 Å", "log10_prefactor": 14.2}, {"step": "HI* → HI(g)", "times": "4", "rev-vdW-DF2": [0.26, 0.26, 11.8, 12.1, 12.3], "r²SCAN+rVV10": [0.26, 0.26, 11.9, 12.2, 12.4], "optB88-vdW": [0.3, 0.3, 11.3, 11.7, 12.0], "RPBE": [-0.07, 0.0, 13.0, 13.1, 13.1], "log10_prefactor": 14.4}]}]}, "competing_reactions": {"fastest_steps_of_each_reactant_and_ligand": {"Ti(N(CH3)2)4*": [{"step": "Ti(N(CH3)2)4* → Ti(N(CH3)2)3* + N(CH3)2*", "values": "as above"}, {"step": "Ti(N(CH3)2)4* → Ti(N(CH3)2)4(g)", "rev-vdW-DF2": [1.76, 1.76, 6.2, 9.2, 11.3], "r²SCAN+rVV10": [2.06, 2.06, 3.0, 6.6, 9.0], "optB88-vdW": [1.8, 1.8, 5.8, 8.8, 10.9], "RPBE": [-0.77, 0.0, 13.0, 13.1, 13.1], "log10_prefactor": 24.7}, {"step": "Ti(N(CH3)2)4* → Ti(CH3NCH2)(N(CH3)2)3* + H*", "rev-vdW-DF2": [-0.66, 1.01, 4.1, 5.7, 6.8], "r²SCAN+rVV10": [-0.81, 1.1, 3.0, 4.8, 6.1], "optB88-vdW": [-0.6, 1.06, 3.5, 5.2, 6.4], "RPBE": [-0.4, 1.12, 2.9, 4.7, 6.0], "bonds_at_the_saddle": "C–H 1.75 Å", "log10_prefactor": 14.5}], "SiH2I2*": [{"step": "SiH2I2* → SiH2I2(g)", "rev-vdW-DF2": [0.49, 0.49, 12.2, 12.9, 13.1], "r²SCAN+rVV10": [0.49, 0.49, 12.2, 12.9, 13.1], "optB88-vdW": [0.59, 0.59, 11.1, 12.0, 12.6], "RPBE": [-0.23, 0.0, 13.0, 13.1, 13.1], "log10_prefactor": 17.2}, {"step": "SiH2I2* → SiH2I* + I*", "note": "In DFT further bonds parted beyond its top.", "rev-vdW-DF2": [-1.62, 0.03, 12.1, 12.1, 12.1], "r²SCAN+rVV10": [-1.76, 0.05, 11.9, 11.9, 11.9], "optB88-vdW": [-1.47, 0.11, 11.2, 11.4, 11.5], "RPBE": [-1.18, 0.28, 9.5, 9.9, 10.3], "bonds_at_the_saddle": "I–Si 2.48 Å", "log10_prefactor": 12.4}, {"step": "SiH2I2* → SiHI2* + H*", "values": "as above"}], "N(CH3)2*": [{"step": "N(CH3)2* → CH3NCH2* + H*", "values": "as above"}]}, "the_precursor_alone": {"about": "One dose and purge of the precursor on the clean face at 400 °C, in rev-vdW-DF2's simulation.", "gases_given_off_less_taken_up_per_nm2": {"H2(g)": 3.7, "Ti(N(CH3)2)4(g)": -0.31, "CH3NCH2(g)": 0.014}, "left_on_each_nm2": {"Si*": 3.8, "C*": 2.5, "N*": 1.2}, "one_of_its_routes": "TiSi2(s) + Ti(N(CH3)2)4(g) → 2 TiSi(s) + 12 H2(g) + 8 C* + 4 N*", "steps": [{"step": "Ti(N(CH3)2)4(g) → Ti(N(CH3)2)4*", "values": "as above"}, {"step": "Ti(N(CH3)2)4* → Ti(N(CH3)2)3* + N(CH3)2*", "values": "as above"}, {"step": "Ti(N(CH3)2)3* → Ti(N(CH3)2)2* + N(CH3)2*", "values": "as above"}, {"step": "Ti(N(CH3)2)2* → Ti(N(CH3)2)* + N(CH3)2*", "values": "as above"}, {"step": "Ti(N(CH3)2)* → Ti(CH3NCH2)* + H*", "values": "as above"}, {"step": "Ti(CH3NCH2)* → Ti* + CH3NCH2*", "values": "as above"}, {"step": "N(CH3)2* → CH3NCH2* + H*", "times": "3", "values": "as above"}, {"step": "CH3NCH2* → CH3NCH* + H*", "times": "4", "rev-vdW-DF2": [-0.12, 0.59, 8.3, 9.2, 9.8], "r²SCAN+rVV10": [-0.13, 0.67, 7.5, 8.5, 9.2], "optB88-vdW": [-0.13, 0.66, 7.6, 8.5, 9.2], "RPBE": [-0.18, 0.76, 6.5, 7.6, 8.5], "bonds_at_the_saddle": "C–H 1.59 Å", "log10_prefactor": 14.3}, {"step": "CH3NCH* → CH3N* + CH*", "times": "4", "rev-vdW-DF2": [-1.06, 0.67, 6.3, 7.4, 8.2], "r²SCAN+rVV10": [-1.17, 0.75, 5.4, 6.7, 7.6], "optB88-vdW": [-1.07, 0.67, 6.2, 7.3, 8.2], "RPBE": [-0.83, 0.91, 3.7, 5.3, 6.4], "bonds_at_the_saddle": "C–N 2.02 Å", "log10_prefactor": 13.3}, {"step": "CH3N* → CH2N* + H*", "times": "4", "rev-vdW-DF2": [0.24, 0.92, 4.4, 5.8, 6.9], "r²SCAN+rVV10": [0.19, 0.95, 4.0, 5.5, 6.6], "optB88-vdW": [0.31, 0.99, 3.7, 5.2, 6.3], "RPBE": [0.41, 1.07, 2.8, 4.5, 5.7], "bonds_at_the_saddle": "C–H 1.67 Å", "log10_prefactor": 13.9}, {"step": "CH2N* → HCN* + H*", "times": "4", "rev-vdW-DF2": [0.21, 0.83, 5.4, 6.7, 7.7], "r²SCAN+rVV10": [0.2, 0.9, 4.7, 6.2, 7.2], "optB88-vdW": [0.21, 0.86, 5.1, 6.5, 7.4], "RPBE": [0.28, 0.91, 4.6, 6.1, 7.1], "bonds_at_the_saddle": "C–H 1.67 Å", "log10_prefactor": 14.1}, {"step": "HCN* → CH* + N*", "times": "4", "rev-vdW-DF2": [-1.09, 0.76, 5.4, 6.7, 7.7], "r²SCAN+rVV10": [-1.34, 0.71, 5.9, 7.2, 8.1], "optB88-vdW": [-1.13, 0.79, 5.0, 6.4, 7.4], "RPBE": [-1.08, 0.72, 5.8, 7.1, 8.0], "bonds_at_the_saddle": "C–N 1.85 Å", "log10_prefactor": 13.4}, {"step": "CH* → C* + H*", "times": "8", "rev-vdW-DF2": [0.19, 1.5, -1.5, 1.1, 2.9], "r²SCAN+rVV10": [0.19, 1.67, -3.3, -0.5, 1.6], "optB88-vdW": [0.15, 1.51, -1.6, 1.0, 2.8], "RPBE": [0.3, 1.57, -2.3, 0.4, 2.3], "bonds_at_the_saddle": "C–H 1.61 Å", "log10_prefactor": 14.2}, {"step": "2 H* → H2*", "times": "12", "values": "as above"}, {"step": "H2* → H2(g)", "times": "12", "values": "as above"}, {"step": "Ti* → Ti(s)", "values": "as above"}, {"step": "TiSi2(s) → TiSi(s) + Si*", "times": "2", "reaction_energy_eV": {"rev-vdW-DF2": 0.1, "r²SCAN+rVV10": 0.0, "optB88-vdW": -0.03, "RPBE": 0.07}}, {"step": "1/2 Ti(s) + Si* → 1/2 TiSi2(s)", "times": "2", "values": "as above"}]}, "by_thermodynamics": {"about": "Each reactant's most favourable overall reaction by itself or with the film, whatever its rate, among the calculated solids and this network's gases, by rev-vdW-DF2's free energy at 300 °C.", "Ti(N(CH3)2)4": {"reaction": "11/3 TiSi2(s) + Ti(N(CH3)2)4(g) → 22/3 SiC(s) + 2/3 TiC(s) + 4 TiN(s) + 12 H2(g)", "electronic energy, and free energy at 200, 300 and 400 °C with each gas at 1 bar, in eV": {"rev-vdW-DF2": [-8.92, -16.74, -17.83, -18.94], "r²SCAN+rVV10": [-9.59, -17.41, -18.49, -19.6], "optB88-vdW": [-10.24, -18.06, -19.14, -20.25], "RPBE": [-4.33, -12.15, -13.23, -14.34]}, "agreement": "The functionals agree on the sign at 300 °C, where they differ by up to 5.91 eV, or 34% of its mean size."}, "SiH2I2": {"reaction": "1/2 TiSi2(s) + SiH2I2(g) → 2 Si(s) + 1/2 TiI4(g) + H2(g)", "electronic energy, and free energy at 200, 300 and 400 °C with each gas at 1 bar, in eV": {"rev-vdW-DF2": [-0.34, -0.53, -0.57, -0.6], "r²SCAN+rVV10": [-0.32, -0.51, -0.55, -0.59], "optB88-vdW": [-0.55, -0.74, -0.78, -0.82], "RPBE": [-0.18, -0.37, -0.41, -0.44]}, "agreement": "The functionals agree on the sign at 300 °C, where they differ by up to 0.37 eV, or 64% of its mean size."}}, "decomposition_in_the_gas": {"method": "Single points in Gaussian bases in our DFT code, on PBE0-D3(BJ) structures, for the single steps that a search with the learned potential OrbMol-v2 found likeliest. Saddles have transition-state theory's rates, and bonds that break without one a ceiling, from rejoining at every collision. The rates are for 10 Pa of the vapour in 100 Pa of N2, and are forward ones alone, so less is lost where the products rejoin. Surfaces, chains and routes of several steps aren't counted, and can be far faster. Against 5 measured rates of silanes' and aluminium alkyls' eliminations at high pressure, the rates were off by a mean factor of 18.1 in ωB97M-V, 19.8 in PBE0-D3(BJ) and 86.0 in r²SCAN-D4. As free-energy barriers, in ωB97M-V, 8 differences between them of over 0.2 eV (0.68 on average) were 29% off, and 100% had the right sign. So ωB97M-V missed our pass mark (tenfold, with differences under 50% off and 85% right in sign). No transition metal's rate was checked, nor the slowing at low pressure. These rates aren't in the simulation.", "Ti(N(CH3)2)4": {"fastest_at_400_°C": "Ti(N(CH3)2)4 → Ti(CH3NCH2)(N(CH3)2)2 + HN(CH3)2", "log10 of the calculated channels' forward rate per second at 200, 300 and 400 °C": {"ωB97M-V": [-4.0, -1.0, 1.2], "PBE0-D3(BJ)": [-3.4, 0.4, 2.3], "r²SCAN-D4": [-4.3, -0.2, 2.1], "ωB97M(2)": [-3.9, -0.7, 1.4], "CCSD(T)": [-4.5, -0.7, 1.4]}}, "SiH2I2": {"fastest_at_400_°C": "SiH2I2 → SiHI + HI", "log10 of the calculated channels' forward rate per second at 200, 300 and 400 °C": {"ωB97M-V": [-13.2, -8.7, -5.7], "PBE0-D3(BJ)": [-14.2, -9.5, -6.2], "r²SCAN-D4": [-14.1, -9.3, -6.1], "ωB97M(2)": [-13.8, -9.3, -6.1], "CCSD(T)": [-13.5, -9.0, -5.8]}}}}, "simulated_growth": {"about": "Simulated every 25 °C. Growth is the metal's atoms a nm² in the last cycle, and counts from 0.15. It's unlimited, as in chemical vapour deposition, if it's over 30 or if a dose of the precursor by itself still deposits over a quarter as much after 200 to 1,900 s of it, on the shared steps, which lack any traps or routes that this cycle's add. That deposit may then still be changing, by tenfold or more. What one reactant deposits otherwise is named at about that share, and etching is a net loss of the metal. Such rates assume an endless supply of gas. Self-limited growth needn't be saturated, since the cycle may clear the residues that stop a reactant by itself. A window is where growth is self-limited, the metal's share of the deposit is within 9 at.% of the film's, the precursor doesn't go on depositing with its residues, and no foreign solid is named. One is named only if it's favoured at the end of every dose (in unlimited growth, of the precursor's), among the elements and the incomplete set of compounds, nearly all binary, that were calculated. The face also has to hold over one atom a nm² of each of its foreign elements, even if only in whole ligands, so a solid may be favoured within a window too. Of several, the one that gains most for each of its atoms is named, though another may be more stable. All four functionals put every checked deposition from a halide, a carbonyl or RuO4 too far uphill, by about half of its enthalpy's mean size, so a lack of growth, or etching, may be false even where they agree.", "doubt": "The precursor's carbon has no sink in the model's main runs, so any that stays shuts the face, and limits the growth by assumption. A lack of deposition by the precursor alone, or a window's upper end, is therefore no sign that it's stable. In the other limit, if its carbon can also become graphite with no barrier, which may be too easy, the precursor alone first goes on depositing at 600 °C in rev-vdW-DF2. Only bare C atoms and chains become graphite, so any other fragments can jam the face, and delay that by over 100 K. ", "rev-vdW-DF2": {"outcomes": {"50 to 75 °C": "no growth of TiSi2, with solid TiN favoured", "100 °C": "no growth of TiSi2, with solid C favoured", "125 to 400 °C": "no growth of TiSi2, with solid Si3N4 favoured", "425 to 650 °C": "no growth of TiSi2, with solid SiC favoured"}, "°C": [100, 150, 200, 250, 300, 350, 400], "Ti in a cycle": [0, 0, 0, 0, 0, 0, 0], "Si in a cycle": [0, 0, 0, 0, 0, 0, 0], "Ti from the precursor alone, with no sink for its carbon": [0, 0.018, 0, 0, 0, 0, 0], "Ti from the precursor alone, if its residues can form solids, and its carbon graphite, with no barrier": [0, 0.02, 0.028, 0.0063, 0, 0.0067, 0.021], "still_changing_in_the_last_cycle": "75 °C", "C left in broken ligands by its first dose": [12, 13, 5.8, 4.5, 3.3, 2.5, 2.5], "at_400_°C_where_the_cycles_give_no_growth": {"left_on_each_nm2": {"Si*": 14, "C*": 2.5, "N*": 1.2}, "most_limiting_step": "Ti(N(CH3)2)4* → Ti(N(CH3)2)3* + N(CH3)2*, in the dose and purge of Ti(N(CH3)2)4. Its barrier on the bare face is 0.37 eV. Made ten times faster both ways, it raises the growth a few cycles later from 0.00061 to 0.0021, the most of 29 tried that pile up no residue. Over the last 20 of 200 more cycles the mean growth is 0.0017 with that haste, and 0.00067 without."}}, "r²SCAN+rVV10": {"outcomes": {"50 to 100 °C": "no growth of TiSi2, with solid TiN favoured", "125 to 500 °C": "no growth of TiSi2, with solid Si3N4 favoured", "525 to 650 °C": "no growth of TiSi2, with solid SiC favoured"}, "°C": [100, 150, 200, 250, 300, 350, 400], "Ti in a cycle": [0, 0, 0, 0, 0, 0, 0], "Si in a cycle": [0.019, 0, 0, 0, 0, 0, 0], "Ti from the precursor alone, with no sink for its carbon": [0, 0.014, 0, 0, 0, 0, 0], "Ti from the precursor alone, if its residues can form solids, and its carbon graphite, with no barrier": [0, 0.014, 0.018, 0.028, 0.028, 0.009, 0.05], "still_changing_in_the_last_cycle": "100 to 125 and 300 °C", "C left in broken ligands by its first dose": [11, 11, 10, 5.8, 5.3, 4.0, 2.7], "at_400_°C_where_the_cycles_give_no_growth": {"left_on_each_nm2": {"Si*": 14, "C*": 2.5, "N*": 1.2, "SiI*": 0.24}, "most_limiting_step": "Ti(N(CH3)2)4* → Ti(N(CH3)2)3* + N(CH3)2*, in the dose and purge of Ti(N(CH3)2)4. Its barrier on the bare face is 0.41 eV. Made ten times faster both ways, it raises the growth a few cycles later from 0.00011 to 0.0017, the most of 32 tried that pile up no residue. Over the last 20 of 200 more cycles the mean growth is 0.0014 with that haste, and 0.00031 without."}}, "optB88-vdW": {"outcomes": {"50 to 100 °C": "no growth of TiSi2, with solid TiN favoured", "125 to 475 °C": "no growth of TiSi2, with solid Si3N4 favoured", "500 to 650 °C": "no growth of TiSi2, with solid SiC favoured"}, "°C": [100, 150, 200, 250, 300, 350, 400], "Ti in a cycle": [0, 0, 0, 0, 0, 0, 0], "Si in a cycle": [0.016, 0, 0, 0, 0, 0, 0], "Ti from the precursor alone, with no sink for its carbon": [0, 0.028, 0, 0, 0, 0, 0], "Ti from the precursor alone, if its residues can form solids, and its carbon graphite, with no barrier": [0, 0.03, 0.05, 0.07, 0.021, 0.12, 0.084], "C left in broken ligands by its first dose": [11, 13, 4.9, 4.9, 3.6, 2.5, 2.5], "at_400_°C_where_the_cycles_give_no_growth": {"left_on_each_nm2": {"Si*": 13, "C*": 2.5, "N*": 1.2}, "most_limiting_step": "Ti(N(CH3)2)4* → Ti(N(CH3)2)3* + N(CH3)2*, in the dose and purge of Ti(N(CH3)2)4. Its barrier on the bare face is 0.35 eV. Made ten times faster both ways, it raises the growth a few cycles later from 0.00061 to 0.0024, the most of 25 tried that pile up no residue. Over the last 20 of 200 more cycles the mean growth is 0.0015 with that haste, and 0.00061 without."}}, "RPBE": {"outcomes": {"50 to 650 °C": "no growth of TiSi2"}, "°C": [100, 150, 200, 250, 300, 350, 400], "Ti in a cycle": [0, 0, 0, 0, 0, 0, 0], "Si in a cycle": [0, 0, 0, 0, 0, 0, 0], "Ti from the precursor alone, with no sink for its carbon": [0, 0, 0, 0, 0, 0, 0], "Ti from the precursor alone, if its residues can form solids, and its carbon graphite, with no barrier": [0, 0, 0, 0, 0, 0, 0], "C left in broken ligands by its first dose": [0, 0, 0, 0, 0, 0, 0], "at_400_°C_where_the_cycles_give_no_growth": {"left_on_each_nm2": {"Si*": 3.8}}}, "rev-vdW-DF2, if every adsorbate crowds every other": {"50 to 75 °C": "no growth of TiSi2, with solid TiN favoured", "100 °C": "no growth of TiSi2, with solid Si3N4 favoured", "125 °C": "no growth of TiSi2, with solid C favoured", "150 to 650 °C": "no growth of TiSi2"}, "rev-vdW-DF2, if a metal atom can join or leave the film with one halogen, as at a kink": {"50 to 75 °C": "no growth of TiSi2, with solid TiN favoured", "100 °C": "no growth of TiSi2, with solid C favoured", "125 to 400 °C": "no growth of TiSi2, with solid Si3N4 favoured", "425 to 650 °C": "no growth of TiSi2, with solid SiC favoured"}}, "one_simulated_cycle": {"about": "Cycle 100 of rev-vdW-DF2's simulation at 400 °C, on each nm². Only the largest amounts are given.", "doses": [{"dose": "Ti(N(CH3)2)4", "gases_given_off_less_taken_up": {"SiI2(g)": 0.0076}, "left_after_its_purge": {"Si*": 14, "C*": 2.5, "N*": 1.2}, "change_in_solids": {}}, {"dose": "SiH2I2", "gases_given_off_less_taken_up": {"SiH2I2(g)": -0.13, "H2(g)": 0.13, "SiI2(g)": 0.12}, "left_after_its_purge": {"Si*": 14, "C*": 2.5, "N*": 1.2}, "change_in_solids": {}}]}, "simulated_window_up_to_400_°C": {"rev-vdW-DF2": "none", "r²SCAN+rVV10": "none", "optB88-vdW": "none", "RPBE": "none", "agreement": "No functional has one.", "rev-vdW-DF2, if every adsorbate crowds every other": "none", "rev-vdW-DF2, if a metal atom can join or leave the film with one halogen, as at a kink": "none"}}